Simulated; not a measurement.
{"formula": "K2Pb(SO4)2", "space_group": "R-3m", "property": "lattice thermal conductivity", "of": {"temperature_K": 600}, "method": {"name": "the phonons' Boltzmann equation with three-phonon, four-phonon and isotope scattering, and wave-like tunnelling between branches, on forces from r²SCAN", "program": "The DFT code, phono3py 4.13 and FourPhonon 1.3, with our own scripts for the force constants", "known_error": "In our tests near 300 K, some in PBEsol, crystals that were too anharmonic for this method or had imaginary modes came out at 0.3 to 4 times the measured value."}, "notes": ["An element's sites are numbered in the order in which the structure lists them.", "Wavevectors q are in the reciprocal axes of the conventional cell.", "The vibrations are calculated without spin–orbit coupling, which can shift them with such heavy atoms.", "The remaining notes are on the crystal's structure and ground state.", "The gap in r²SCAN is typically 20 to 30% too narrow, by our tests.", "With spin–orbit coupling a gap in r²SCAN is usually too narrow, so it needn't be nearer the real one than the gap without."], "caution": "Some of these results are doubtful; see the notes after them.", "values": {"conductivity_W_per_m_K": null}, "structure": {"cell": {"a": 5.495, "c": 20.831}, "sites": [["K", "6c", 0, 0, 0.2019], ["Pb", "3a", 0, 0, 0], ["S", "6c", 0, 0, 0.4022], ["O", "6c", 0, 0, 0.3315], ["O", "18h", 0.1471, 0.8529, 0.5734]], "relaxed_in": "r²SCAN", "starting_structure": "a measured one from the Crystallography Open Database"}, "ground_state": {"method": "r²SCAN", "program": "dft", "energy_above_hull_meV_per_atom": 0, "magnetic_order": "none"}, "notes_on_the_results": {"notes": ["The conductivity isn't settled, since at 600 K the calculated widths of its phonons are on average 34.9% of their frequencies, counting none as over 100%, and we trust this perturbation theory only up to 8%. Without four-phonon scattering, whose calculated rates are unsure once they are so high, the mean width would be 9.9%. The fitted force constants give no imaginary phonon.", "The solution itself came to 0.75 W/(m K), as a mean over directions. That and the figures below may be far off, and count as no values. In our tests, crystals that were too anharmonic mostly came out at 0.4 to 0.9 times their measured conductivities, but CuI at 4 times. The force constants were fitted to the forces in 88 randomly displaced supercells, with Born charges found by perturbation theory with r²SCAN.", "By direction, the solution came to 0.76 W/(m K) in the plane of a and b, and 0.73 along c.", "The heat capacity is 2.61 MJ/(m³ K). In displacements as large as classical thermal motion's, the cubic forces are 19% of the harmonic ones. The strongest bonds set that figure, which says little of a loosely held atom. Over all the modes, most of which carry little heat, the phonons' widths are on average 34.9% of their frequencies, and would be 9.9% without four-phonon scattering. Four-phonon collisions make 59% of the scattering of those that carry the heat.", "Half of the heat is carried by phonons below 100 cm⁻¹, and nine tenths below 604, in a spectrum that reaches 1170 and whose widest gap runs from 635 to 970. Half is carried by free paths of over 0.20 nm, in modes that hold 5.8% of the heat capacity. Half is carried by phonons that are faster than 1.3 km/s, and half by those that live longer than 0.20 ps. These medians follow whichever modes still carry the heat, so more scattering can raise them.", "By frequency, in steps of 200 cm⁻¹ from zero, the shares of the heat are 79, 3, 8, 5, 0 and 6%. By branch, counted from the lowest at each wavevector, the first 6 carry 5, 24, 7, 8, 4 and 5%, and the other 33 together 47%.", "These are the 8 modes with the largest shares of the heat on this mesh of 729 wavevectors, each with its number of equivalent wavevectors, its frequency, speed and lifetime, and their joint share: branch 2 at q = (1/9, 0, 0), ×6, 19 cm⁻¹, 2.4 km/s, 2.5 ps, 7.1%; branch 2 at q = (0, 1/9, 1/3), ×6, 22 cm⁻¹, 2.2 km/s, 1.5 ps, 2.9%; branch 3 at q = (0, 0, 1/3), ×2, 22 cm⁻¹, 4.1 km/s, 1.3 ps, 2.3%; branch 2 at q = (1/9, 1/9, 1/3), ×12, 34 cm⁻¹, 2.1 km/s, 0.76 ps, 2.1%; branch 3 at q = (1/9, 0, 0), ×6, 32 cm⁻¹, 3.7 km/s, 0.29 ps, 1.9%; branch 2 at q = (1/9, 0, 1/3), ×6, 23 cm⁻¹, 2.4 km/s, 0.89 ps, 1.9%; branch 1 at q = (1/9, 0, 0), ×6, 15 cm⁻¹, 1.5 km/s, 0.98 ps, 1.0%; branch 2 at q = (2/9, 0, 0), ×6, 37 cm⁻¹, 2.2 km/s, 0.69 ps, 1.0%. The modes nearest Γ also stand for the longer waves that the mesh misses, so their shares, and those of the lowest frequencies, depend on the mesh. The four-phonon rates are sampled at random, so the lifetime and share of a mode that is scattered mostly that way can be far off.", "It would be 25% higher without four-phonon scattering, the same with one isotope of each element, and the same by relaxation times, which treat every collision as resisting the flow. Tunnelling between modes gives 89% of it, or 0.67 W/(m K), which is left out of the shares of the heat above. In grains of 100 nm, whose walls scatter every phonon, it is 0.75 W/(m K), or 100% as much. That includes 0.67 W/(m K) of tunnelling, which was calculated again with the walls' scattering added to the modes' widths. Of the heat in those grains, tunnelling aside, half is carried below 101 cm⁻¹ and nine tenths below 605, and the lowest three branches carry 35%. With tunnelling, the conductivity within such a grain is 0.76 W/(m K) along a, 0.76 along b and 0.73 along c. Tunnelling isn't calculated again for the mean values without four-phonon scattering and with one isotope of each element, but is held at 0.67 W/(m K).", "By the fitted force constants, the lowest optical mode at Γ is 28 cm⁻¹, moving the atoms mostly perpendicular to c, with 47% of its kinetic energy on Pb and 38% on O (26% on O1 and 12% on O2); and the lowest mode of the waves that double the cell, at q = (0, 0, 3/2), is 16 cm⁻¹, moving the atoms mostly perpendicular to c, with 87% of its kinetic energy on Pb and 13% on O. Under 40 cm⁻¹ the fit can be off by tens of cm⁻¹, and can hide a weak instability. A mode can be low because its atoms are heavy, so these shares needn't show which atom is held most loosely.", "At 600 K its phonons are strongly damped. Heat then also shifts their frequencies, which is left out, and can change the value by a third or more. The widths and the four-phonon share may be too high, and the conductivity too low, since the crystal has stiff bonds, with phonons up to 1170 cm⁻¹, and where such bonds swing, as in a molecular ion, this method can overstate four-phonon scattering.", "In its harmonic spectrum, by frozen waves, a mode at Γ or on the zone's boundary is too soft, beside the calculation's noise, to be sure of its frequency or that it's real.", "The remaining notes are on the crystal's structure and ground state.", "Learned potentials relaxed some other structures of this formula and put them higher, and DFT didn't calculate them, so one may still be lower."]}, "run_times": {"this_property": ["Drawing of randomly displaced supercells: 2 s on 4 vCPUs (AMD EPYC).", "r²SCAN single point, 48 runs: from 15 s (39 atoms, 2×2×2 k-mesh) to 31 s (65 atoms, 4 k-points) on 4 vCPUs (AMD EPYC), summing to 17 min.", "r²SCAN single point, 44 runs: from 7 s (52 atoms, 2×2×2 k-mesh) to 32 s (65 atoms, 2×2×2 k-mesh) on 16 vCPUs, summing to 8.6 min.", "r²SCAN DFPT permittivity and Born charges with their ground state (13 atoms, 108 k-points, further k-points of its own for the field's response): 16 s on 16 vCPUs (AMD EPYC).", "phono3py and FourPhonon, phonon Boltzmann transport with three-phonon scattering and randomly sampled four-phonon processes, after a fit of force constants to given forces (13 atoms, 729 three-phonon q-points): 5.0 min on 16 vCPUs (AMD EPYC).", "Together these used 4.8 vCPU-hours."]}}